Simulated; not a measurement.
{"formula": "Sc4Mo2Ga3C3", "space_group": "C2/c", "property": "Bader charges", "method": {"name": "r²SCAN, with Bader's analysis of the density", "program": "our DFT code", "known_error": "In our tests on over 100 crystals, our DFT code's and VASP's mean charges of an element differed by 0.01 e in the median, and by about 0.3 e at most, in perchlorates, where our DFT code's match a calculation with all the electrons."}, "notes": ["A Bader charge is not an oxidation state: in a salt it's usually smaller, and in an alloy it also counts how the atoms share the space.", "Our own script averages the atoms' charges, and gives any maximum of the density on a bond between two like atoms of a non-metal or metalloid to those atoms.", "Electrons between the atoms, as in an electride, count as an atom's unless the density has a maximum there."], "structure": {"cell": {"a": 9.667, "b": 5.626, "c": 13.842, "beta": 103.98}, "sites": [["Sc", "8f", 0.1158, 0.0731, 0.096], ["Sc", "8f", 0.2121, 0.0898, 0.4038], ["Mo", "8f", 0.0619, 0.4131, 0.9259], ["Ga", "4e", 0, 0.8526, 0.25], ["Ga", "8f", 0.135, 0.4481, 0.2478], ["C", "4c", 0.25, 0.25, 0], ["C", "8f", 0.0799, 0.2598, 0.5]], "relaxed_in": "r²SCAN", "starting_structure": "a calculated one from the Open Quantum Materials Database"}, "values": {"mean_charges_e": {"Sc": 1.61, "Mo": 0.86, "Ga": -0.88, "C": -1.84}, "mean_basin_volumes_Å3": {"Sc": 10.5, "Mo": 15.1, "Ga": 23.2, "C": 13.5}}, "ground_state": {"method": "r²SCAN", "program": "our DFT code", "energy_above_hull_meV_per_atom": 0, "magnetic_order": "none"}, "run_times": {"this_property": ["Our DFT code, r²SCAN single point with Bader charges (24 atoms, 240 k-points): 26 s on 16 vCPUs (AMD EPYC)."]}}